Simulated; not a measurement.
{"material": "amorphous SiO₂/largely crystalline HfO₂ with an oxide layer of Be", "family": "dipole layers between amorphous silica and largely crystalline hafnia", "design": {"dopant": "Be", "codopant": null, "share": 50}, "added_cations_1e14_per_cm2": {"Be": 7.26}, "method": "Learned potentials made this structure. NEP89 quenched the two films, and PET-MAD relaxed them, and then, with every mass set to 25 u, melted the middle of the stack at 5000 K, held it at 3200 K for 4.5 ps, cooled it to 1400 K in 9 ps and then to 100 K, and relaxed it. r²SCAN at 500 eV (PAW, Γ point, dipole correction) then relaxed it for up to 12 steps, towards 0.12 eV/Å. Atoms tagged 0 stayed where the potentials put them, and those tagged 2 moved as one body. The undoped stacks' and crystalline oxides' values were calculated beforehand in the DFT code, with the same PAW files. A threshold shift is the vacuum step of a blank, which is the same stack with a layer of HfO₂, less this stack's.", "check_against_measurements": "This method missed its check: for six elements, differences between mean shifts were 0.32 V off, where 0.25 was allowed and predicting no change gives 0.44. That supports a large change's direction, and not its size. The other quantities are unchecked. No measured shift was compared for Be.", "limits": "There is no silicon channel, gate metal or fixed charge, and the layer was put at the interface by hand. The potentials have no explicit long-range electrostatics. PET-MAD's energies favour large dipoles more than r²SCAN's do, so it probably exaggerates differences between layers. The slab's free faces can set its gap. The melt's height is fixed by an assumed volume for each oxide, which the added thickness mostly repeats.", "note": "This is one small glass. Its step scatters from glass to glass by 0.6 to 1.2 V, depending on the layer, so only the mean of many is a prediction. A state's shares are as the DFT code divides it among the atoms, and another division would give other shares.", "zero_of_the_shifts": "The blank only adds HfO₂ to HfO₂, which should shift nothing, yet its vacuum step lies 0.26 ± 0.05 V from that of the stack with no layer, for an unknown cause. So the zero of these shifts is unsure by about that much, and those from the blank were mostly more negative than the measured ones.", "threshold_shift_of_all_cells_V": {"mean": 0.151, "standard_error": 0.078, "cells": 127, "mean_from_the_stack_with_no_layer": 0.411}, "r2SCAN": {"vacuum_step_hafnia_less_silica_eV": -1.991, "slab_gap_eV": 4.134, "highest_filled_state_shares": {"Si": 0.02, "O": 0.93, "Hf": 0.03, "Be": 0.02}, "lowest_empty_state_shares": {"Si": 0.0, "O": 0.4, "Hf": 0.6, "Be": 0.0}, "threshold_shift_V": 0.079, "largest_force_left_eV_per_angstrom": 0.095, "dopants": {"Be": {"effective_coordination_number": 3.12, "oxygen_bond_angstrom": 1.584, "share_of_its_oxygens_on_Si": 0.41, "share_of_its_oxygens_on_Hf": 0.73}}, "Si_O_Si_bridges": 41, "oxygens_on_one_Si": 14, "O_O_bonds": 0}, "structure_from_the_learned_potentials": {"cell_angstrom": [10.5, 10.5, 28.0], "elements": "Si Si O O O O Si Si O Si Si Si O O Si O O O O O Si Si Si O Si Si O O Si Si O Si O O O O O Si Si O O O O O O O O O O O Si O Si O O O Si O O O Si O O O O O O O O Si Si O O O O O O O O Hf Hf O Hf Hf O O Hf O O Hf Hf O O O Hf O O O O O O O Hf O O Hf Hf Hf Hf O O Hf Hf O O O Hf Hf O O O O O O Hf O O Hf Hf O O O O Hf O O Hf O O O Hf O Hf O O Be O O O O O Be Be Be Be Be O Be Be O", "tags": "0101000101110111110101010110000011101111000110111011010110100001100110101222221122222221122112121212111111122221122122211121221212122111112211111111111111111111", "positions_angstrom": [[0.085, 1.847, 6.486], [1.332, 8.52, 9.634], [5.733, 1.923, 9.149], [1.664, 2.744, 11.597], [9.48, 2.924, 5.855], [9.494, 8.159, 6.426], [8.336, 3.964, 6.482], [3.182, 10.244, 11.514], [6.788, 7.422, 6.197], [3.253, 2.686, 11.333], [6.89, 0.859, 9.615], [4.732, 2.347, 13.927], [6.843, 3.628, 5.908], [6.178, 6.66, 12.298], [5.881, 10.336, 12.398], [8.95, 7.457, 12.63], [0.961, 8.034, 13.461], [0.292, 0.551, 14.933], [8.656, 5.58, 6.378], [5.918, 8.831, 15.697], [0.212, 9.227, 6.778], [0.48, 3.876, 11.409], [4.4, 2.756, 8.754], [10.084, 3.282, 15.348], [8.275, 7.118, 6.858], [6.909, 8.319, 9.28], [2.407, 9.525, 10.322], [4.267, 8.167, 5.415], [3.259, 9.254, 6.165], [3.869, 7.798, 8.534], [1.657, 8.867, 6.054], [5.261, 3.991, 6.169], [9.48, 5.999, 15.896], [7.509, 8.298, 10.762], [2.354, 0.018, 12.856], [4.216, 2.88, 5.544], [6.474, 6.502, 16.82], [9.189, 3.237, 13.965], [5.979, 7.202, 15.467], [3.695, 3.497, 10.008], [1.594, 2.156, 5.937], [10.28, 0.24, 6.29], [2.362, 7.375, 8.962], [5.284, 7.987, 9.428], [3.662, 1.175, 10.945], [8.092, 7.309, 8.479], [8.345, 1.562, 9.527], [4.567, 9.497, 11.937], [6.634, 0.554, 11.191], [3.715, 9.208, 7.736], [10.289, 8.4, 12.39], [9.842, 9.956, 12.676], [5.203, 6.975, 6.094], [6.824, 9.157, 13.087], [8.313, 3.641, 8.063], [8.724, 1.693, 13.766], [9.43, 0.21, 14.087], [0.012, 2.103, 8.088], [0.31, 8.167, 10.844], [4.516, 6.73, 7.534], [3.172, 1.799, 6.214], [5.078, 5.465, 5.469], [3.427, 1.845, 7.825], [1.233, 5.27, 11.338], [10.014, 3.564, 10.151], [3.462, 0.288, 5.658], [4.916, 3.97, 7.781], [5.479, 0.958, 13.502], [6.958, 9.917, 8.818], [9.313, 2.744, 8.956], [7.361, 7.722, 12.262], [0.502, 9.185, 8.396], [2.242, 3.837, 16.659], [4.333, 4.174, 20.772], [1.857, 2.419, 22.53], [4.666, 5.924, 22.584], [9.916, 2.416, 22.584], [1.857, 5.921, 22.53], [5.266, 0.846, 16.858], [9.174, 2.652, 17.257], [3.223, 9.421, 21.057], [7.106, 9.422, 22.528], [5.811, 7.67, 22.158], [0.559, 4.166, 22.159], [4.333, 0.672, 20.773], [1.805, 7.671, 20.571], [0.558, 7.667, 22.158], [3.977, 7.508, 17.435], [1.689, 5.427, 14.003], [0.562, 0.667, 22.16], [8.474, 9.42, 21.057], [2.967, 2.406, 18.848], [1.738, 6.788, 16.27], [9.586, 0.668, 20.772], [4.131, 2.624, 17.021], [7.056, 7.667, 20.571], [2.717, 0.656, 16.853], [1.857, 9.419, 22.53], [0.548, 9.464, 18.157], [7.107, 5.922, 22.531], [7.982, 4.353, 14.269], [3.097, 9.141, 15.3], [6.521, 4.392, 18.479], [10.035, 3.775, 12.73], [3.023, 9.446, 18.831], [1.908, 7.636, 18.224], [1.574, 3.95, 18.528], [3.222, 5.923, 21.057], [5.808, 0.67, 22.159], [4.665, 9.42, 22.584], [7.103, 2.419, 22.529], [4.319, 9.534, 17.054], [2.209, 0.377, 14.775], [9.916, 5.918, 22.582], [1.806, 4.17, 20.574], [2.704, 5.8, 18.853], [8.472, 2.417, 21.058], [8.473, 5.918, 21.056], [4.663, 2.423, 22.585], [8.4, 9.022, 18.849], [0.397, 2.153, 18.292], [10.413, 7.151, 18.202], [9.583, 4.166, 20.773], [8.164, 2.582, 19.0], [3.223, 2.422, 21.057], [7.055, 0.669, 20.572], [8.502, 9.772, 14.953], [5.808, 4.171, 22.16], [0.768, 5.035, 15.703], [7.053, 4.172, 20.574], [5.498, 6.086, 19.125], [1.806, 0.672, 20.572], [9.584, 7.669, 20.77], [6.774, 7.611, 18.543], [8.194, 1.005, 16.994], [5.636, 2.529, 18.555], [6.773, 0.847, 18.334], [5.575, 3.196, 15.014], [4.334, 7.672, 20.77], [9.916, 9.418, 22.584], [1.608, 0.567, 18.505], [8.173, 5.932, 18.772], [2.555, 7.328, 14.439], [5.847, 9.437, 18.458], [7.369, 7.154, 14.586], [4.267, 5.986, 18.05], [4.167, 3.142, 12.616], [3.314, 6.679, 12.582], [4.702, 6.709, 14.592], [4.69, 4.531, 17.404], [7.524, 3.84, 16.756], [9.483, 5.975, 17.708], [2.095, 5.727, 12.463], [4.815, 6.6, 12.94], [7.261, 9.013, 14.709], [8.371, 5.957, 14.868], [3.434, 2.004, 14.858], [6.935, 3.802, 15.335], [9.8, 8.576, 18.375], [10.356, 4.593, 17.739]]}, "structure_after_r2SCAN": {"cell_angstrom": [10.5, 10.5, 28.0], "elements": "Si Si O O O O Si Si O Si Si Si O O Si O O O O O Si Si Si O Si Si O O Si Si O Si O O O O O Si Si O O O O O O O O O O O Si O Si O O O Si O O O Si O O O O O O O O Si Si O O O O O O O O Hf Hf O Hf Hf O O Hf O O Hf Hf O O O Hf O O O O O O O Hf O O Hf Hf Hf Hf O O Hf Hf O O O Hf Hf O O O O O O Hf O O Hf Hf O O O O Hf O O Hf O O O Hf O Hf O O Be O O O O O Be Be Be Be Be O Be Be O", "tags": "0101000101110111110101010110000011101111000110111011010110100001100110101222221122222221122112121212111111122221122122211121221212122111112211111111111111111111", "positions_angstrom": [[0.085, 1.847, 6.486], [1.315, 8.495, 9.627], [5.733, 1.923, 9.149], [1.66, 2.712, 11.613], [9.48, 2.924, 5.855], [9.494, 8.159, 6.426], [8.336, 3.964, 6.482], [3.172, 10.196, 11.508], [6.788, 7.422, 6.197], [3.246, 2.639, 11.34], [6.889, 0.85, 9.604], [4.706, 2.219, 13.926], [6.843, 3.628, 5.908], [6.158, 6.579, 12.267], [5.88, 10.247, 12.363], [8.924, 7.346, 12.589], [0.951, 7.873, 13.437], [0.259, 0.395, 14.953], [8.656, 5.58, 6.378], [5.896, 8.645, 15.686], [0.212, 9.227, 6.778], [0.45, 3.816, 11.429], [4.4, 2.756, 8.754], [10.049, 3.104, 15.337], [8.275, 7.118, 6.858], [6.906, 8.317, 9.261], [2.361, 9.514, 10.327], [4.267, 8.167, 5.415], [3.259, 9.254, 6.165], [3.869, 7.798, 8.534], [1.657, 8.867, 6.054], [5.261, 3.991, 6.169], [9.454, 5.804, 15.894], [7.49, 8.273, 10.747], [2.355, -0.072, 12.867], [4.216, 2.88, 5.544], [6.436, 6.299, 16.804], [9.151, 3.072, 13.956], [5.969, 7.019, 15.452], [3.695, 3.464, 10.028], [1.594, 2.156, 5.937], [10.28, 0.24, 6.29], [2.362, 7.375, 8.962], [5.283, 7.989, 9.421], [3.648, 1.131, 10.957], [8.092, 7.309, 8.479], [8.342, 1.557, 9.521], [4.558, 9.43, 11.891], [6.635, 0.496, 11.176], [3.715, 9.208, 7.736], [10.279, 8.272, 12.37], [9.842, 9.825, 12.682], [5.203, 6.975, 6.094], [6.802, 9.055, 13.075], [8.313, 3.641, 8.063], [8.694, 1.526, 13.764], [9.406, 0.047, 14.097], [0.012, 2.103, 8.088], [0.298, 8.085, 10.822], [4.516, 6.73, 7.534], [3.172, 1.799, 6.214], [5.078, 5.465, 5.469], [3.427, 1.845, 7.825], [1.155, 5.231, 11.365], [9.999, 3.54, 10.163], [3.462, 0.288, 5.658], [4.916, 3.97, 7.781], [5.473, 0.854, 13.482], [6.957, 9.911, 8.797], [9.313, 2.744, 8.956], [7.342, 7.639, 12.216], [0.502, 9.185, 8.396], [2.194, 3.629, 16.646], [4.278, 3.942, 20.755], [1.802, 2.187, 22.513], [4.611, 5.692, 22.567], [9.861, 2.185, 22.567], [1.802, 5.69, 22.513], [5.237, 0.637, 16.844], [9.141, 2.442, 17.243], [3.168, 9.189, 21.04], [7.051, 9.191, 22.511], [5.756, 7.438, 22.141], [0.504, 3.934, 22.142], [4.278, 0.44, 20.756], [1.75, 7.44, 20.554], [0.503, 7.436, 22.141], [3.927, 7.305, 17.41], [1.673, 5.256, 13.997], [0.507, 0.435, 22.142], [8.419, 9.188, 21.04], [2.922, 2.185, 18.844], [1.696, 6.599, 16.261], [9.531, 0.436, 20.755], [4.096, 2.415, 17.006], [7.001, 7.436, 20.554], [2.696, 0.465, 16.846], [1.802, 9.187, 22.513], [0.505, 9.251, 18.161], [7.052, 5.691, 22.514], [7.94, 4.181, 14.274], [3.065, 8.975, 15.274], [6.465, 4.184, 18.469], [9.995, 3.648, 12.74], [2.983, 9.234, 18.819], [1.86, 7.423, 18.213], [1.527, 3.726, 18.51], [3.167, 5.691, 21.04], [5.753, 0.438, 22.142], [4.61, 9.188, 22.566], [7.048, 2.187, 22.512], [4.283, 9.335, 17.037], [2.175, 0.22, 14.782], [9.861, 5.686, 22.564], [1.751, 3.938, 20.557], [2.666, 5.582, 18.837], [8.418, 2.185, 21.041], [8.418, 5.686, 21.039], [4.608, 2.192, 22.568], [8.363, 8.806, 18.833], [0.36, 1.93, 18.264], [10.371, 6.934, 18.193], [9.528, 3.934, 20.756], [8.132, 2.334, 18.984], [3.168, 2.191, 21.04], [7.0, 0.438, 20.555], [8.492, 9.582, 14.951], [5.753, 3.94, 22.143], [0.753, 4.842, 15.686], [6.998, 3.94, 20.557], [5.447, 5.882, 19.11], [1.751, 0.441, 20.555], [9.529, 7.437, 20.752], [6.727, 7.397, 18.528], [8.144, 0.816, 16.946], [5.599, 2.316, 18.538], [6.747, 0.634, 18.305], [5.548, 3.041, 15.03], [4.279, 7.44, 20.753], [9.861, 9.186, 22.566], [1.571, 0.35, 18.488], [8.131, 5.709, 18.762], [2.539, 7.164, 14.445], [5.809, 9.219, 18.44], [7.361, 6.984, 14.586], [4.216, 5.784, 18.032], [4.152, 3.063, 12.644], [3.298, 6.544, 12.582], [4.689, 6.541, 14.577], [4.646, 4.326, 17.396], [7.494, 3.644, 16.763], [9.445, 5.756, 17.693], [2.06, 5.626, 12.469], [4.803, 6.471, 12.928], [7.237, 8.85, 14.684], [8.34, 5.779, 14.87], [3.418, 1.836, 14.857], [6.906, 3.64, 15.347], [9.764, 8.355, 18.366], [10.314, 4.383, 17.743]]}, "run_times": ["melt and quench of 2 cells with the learned potential PET-MAD, 64 runs (160 atoms): 2,552 to 5,423 s each on 4 vCPUs (AMD EPYC, Intel Xeon).", "r²SCAN relaxation, 127 runs (160 atoms): 100 to 763 s each on 16 vCPUs (AMD EPYC, Intel Xeon).", "HSE06 single point, 4 runs (160 atoms): 381 to 795 s each on 16 vCPUs (AMD EPYC, Intel Xeon)."]}